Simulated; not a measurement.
{"formula": "HfMoN2", "space_group": "Pnma", "property": "dilute substitutional solute", "of": {"solute": "Si"}, "method": {"name": "r²SCAN supercell, relaxed in a fixed cell and corrected for its strain", "program": "dft", "known_error": "In pure non-magnetic metals, plain r²SCAN missed 22 measured heats of solution by 0.13 eV on average and up to 0.5, 32 changes of volume by 0.6 Å³ and up to 3.8, with transition metals' the worst, and 18 bindings with a vacancy by 0.07 eV and up to 0.2, and all three heats at saturation were 0.3 to 0.7 eV too high; no compound was checked."}, "notes": ["One atom of Si took the place of one of Mo or Hf or N in a supercell of 96 atoms that repeats every 10.6 Å, and the atoms were relaxed in the fixed cell. Each of four unlike sites was calculated.", "An element's sites are numbered in the order in which the structure lists them.", "The values leave out spin–orbit coupling."], "values": {"replaces": "Mo", "heat_of_solution_from_its_element_eV": 1.55, "chemical_potential_of_the_replaced_atom_for_that_heat_from_its_element_eV": 0.0, "heat_of_solution_at_saturation_eV": 3.22, "change_of_volume_Å3_per_solute_atom": 0.1}, "structure": {"cell": {"a": 5.481, "b": 3.025, "c": 10.459}, "sites": [["Hf", "4c", 0.0896, 0.25, 0.1521], ["Mo", "4c", 0.4297, 0.25, 0.9059], ["N", "4c", 0.1575, 0.25, 0.7564], ["N", "4c", 0.2809, 0.25, 0.5026]], "relaxed_in": "r²SCAN", "starting_structure": "a calculated one from the Alexandria database"}, "ground_state": {"method": "r²SCAN", "program": "dft", "energy_above_hull_meV_per_atom": 15, "magnetic_order": "none"}, "notes_on_the_results": {"notes": ["Its heat of solution on Mo is 1.55 eV, counted from Si (space group Fd-3m). That is for the growth of the host that favours the solute most, with a chemical potential, counted from the element at 0 K, of 0.00 eV for Mo, in equilibrium with elemental Mo. The heat would be 1.82 eV on Hf, 3.64 eV on N2 and 4.93 eV on N1, in the growth that favours each. At saturation the heat on Mo is 3.22 eV, with chemical potentials, counted from the elements at 0 K, of −1.67 eV for Si and 0.00 eV for Mo, in equilibrium with elemental Mo, solid Mo₅N₆ (structure by analogy) and solid MoSi₂N₄ from our own calculations. That heat depends on how stable solid Mo₅N₆ and solid MoSi₂N₄ really are, for which only a predicted structure was used. The higher the heat at saturation, the less dissolves.", "With the Si on Mo, relaxing moves the nearest atoms: 5 N by between 0.20 Å inwards and 0.23 Å outwards. The Si ends 0.51 Å off the site, and as nearest neighbours has 3 N at 1.80 to 1.84 Å. By the cell's stress and the host's bulk modulus, each atom of Si would hardly change the crystal's volume, by 0.1 Å³. This state has no moments, and no run started with one on the solute.", "On Hf the Si would change the volume by −1.1 Å³, ends 0.58 Å off the site, and has 5 N at 1.78 to 1.98 Å. On N2 it would change the volume by +12.7 Å³, and has 3 Mo at 2.31 to 2.38 Å and 3 Hf at 2.48 Å. On N1 it would change the volume by +13.3 Å³, and has 2 Mo at 2.29 Å and 4 Hf at 2.45 Å.", "No site between the atoms was calculated. Each cell was relaxed again after the Si had been pushed 0.3 Å off its place, so that no symmetry could hold it. That gained no more than 0.02 eV. A lower form may still have been missed. Zero-point motion and the entropy of vibrations are left out."]}, "run_times": {"this_property": ["Choice of a supercell: 2 s on 16 vCPUs (Intel Xeon).", "r²SCAN single point (16 atoms, 1,134 k-points): 3.2 min on 4 vCPUs (AMD EPYC 7R43).", "r²SCAN single point, 10 runs: from 20 s (16 atoms, 1,134 k-points) to 9.1 min (96 atoms, 189 k-points) on 16 vCPUs, summing to 37 min.", "r²SCAN relaxation in a fixed cell, 12 runs (96 atoms, 16 k-points): from 66 s (5 steps) to 6.2 min (6 steps) on 16 vCPUs, summing to 28 min.", "Together these used 18 vCPU-hours.", "Its runs, timed or not, include those on the perfect crystal, but not any shared ones behind its elements' energies and its competing phases."]}}